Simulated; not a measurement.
{"formula": "Sr2NiZrO6", "space_group": "Fm-3m", "property": "refractive index and optical absorption", "method": {"name": "r²SCAN+U by independent particles, moved to HSE06's gap, without excitons, local fields, phonons or spin–orbit coupling", "program": "dft"}, "notes": ["The onsets share the error of HSE06's gap. In our tests on eight compounds of Cr, Fe, Co or Ni without moments, HSE06's gap was always wider than the measured one, by 0.5 to 2.3 eV, about as much as it lay above plain r²SCAN's.", "The remaining notes are on the crystal's structure and ground state.", "In a compound of low-spin Fe, Co or Ni without moments, the gap in r²SCAN+U can be too wide as well as too narrow."], "caution": "Some of these results are doubtful; see the notes after them.", "structure": {"cell": {"a": 7.844}, "sites": [["Sr", "8c", 0.25, 0.25, 0.25], ["Ni", "4a", 0, 0, 0], ["Zr", "4b", 0.5, 0.5, 0.5], ["O", "24e", 0.2379, 0, 0]], "relaxed_in": "r²SCAN+U (U = 2.4 eV on Ni)", "starting_structure": "a calculated one from the Alexandria database"}, "values": {"refractive_index_at_long_wavelengths": 2.42, "electronic_permittivity": 5.86, "refractive_index_at_589_nm": 2.68, "abbe_number": null, "onset_of_direct_absorption_at_1_per_μm_eV": 2.72, "onset_above_band_gap_eV": 0.47, "onset_of_direct_absorption_at_10_per_μm_eV": 2.82, "direct_absorption_at_589_nm_per_μm": 0, "efficiency_of_an_ideal_solar_cell_0.5_μm_thick_by_direct_absorption_percent": 8.1}, "ground_state": {"method": "r²SCAN+U", "program": "dft", "energy_above_hull_meV_per_atom": 53, "magnetic_order": "none"}, "notes_on_the_results": {"notes": ["The shift to HSE06's gap, of 1.17 eV, is probably set by d or f levels. It would then be false for the other transitions, and this spectrum far from the real one.", "Every transition is moved up by 1.17 eV, which makes the least direct gap 2.26 eV, as in HSE06. That is also its band gap, to within 0.02 eV.", "The transition across r²SCAN+U's least direct gap, at Γ, is forbidden or nearly so: its Kane energy 2|p|²/m is under 0.01 eV. The first transition at that point whose mean Kane energy is 1 eV or more lies 0.54 eV higher.", "Direct absorption that is under 1 per μm, but can still matter in a thick piece, begins at the least direct gap of 2.26 eV.", "Up to 9 eV, the mean ε₂, smoothed by 0.1 eV, has peaks of 8.3 at 3.4 eV, 6.0 at 4.9 eV, 4.3 at 5.9 eV and 6.9 at 7.7 eV.", "The index rises by 0.3566 from 656 to 486 nm, for an Abbe number of 4.7, which doesn't count, since the crystal absorbs at or near those wavelengths.", "Sunlight (AM1.5G) offers 9.7 mA/cm² above the band gap of 2.25 eV, of which a film 500 nm thick on a mirror, with no reflection at its front, absorbs 4.5. With only the radiative loss of a perfect absorber with that gap, a film's efficiency would be 8.1%. That is as uncertain as the absorption near the edge.", "The shift exceeds the gap that it corrects, so the strength of the absorption near the edge is uncertain.", "If this gap lies between the filled and the empty d levels of Ni, HSE06 may overstate it, since in pyrite it sets such levels over 1 eV farther apart than GW does (Zhang and Jiang, 2021, Front. Chem. 9, 747972). The onsets would then be too high, and the index too low."], "on_the_method": {"known_error": "In our test on pyrite, in which so large a shift was set by d levels, this method put the edge of absorption over 1 eV too high."}}, "run_times": {"this_property": ["HSE06 single point with band energies (10 atoms, 5×5×5 k-mesh, bands at 2 k-points): 13 s on 16 vCPUs (AMD EPYC).", "r²SCAN+U single point with independent-particle optics (10 atoms, 7×7×7 k-mesh, 91 bands, k·p interpolation between the k-points): 29 s on 4 vCPUs (AMD EPYC).", "r²SCAN+U single point with independent-particle optics (10 atoms, 7×7×7 k-mesh, 1 k-point for the optics, 34 empty bands): 11 s on 4 vCPUs (AMD EPYC).", "Together these used 6.1 vCPU-minutes."]}}